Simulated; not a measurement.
{"material": "amorphous SiO₂/largely crystalline HfO₂ with an oxide layer of 50% Gd and 50% Zr", "family": "dipole layers between amorphous silica and largely crystalline hafnia", "design": {"dopant": "Gd", "codopant": "Zr", "share": 50}, "added_cations_1e14_per_cm2": {"Gd": 3.63, "Zr": 3.63}, "method": "Learned potentials made this structure. NEP89 quenched the two films, and PET-MAD relaxed them, and then, with every mass set to 25 u, melted the middle of the stack at 5000 K, held it at 3200 K for 4.5 ps, cooled it to 1400 K in 9 ps and then to 100 K, and relaxed it. r²SCAN in VASP at 420 eV (PAW, Γ point, dipole correction) then relaxed it for up to 12 steps, towards 0.12 eV/Å. Atoms tagged 0 stayed where the potentials put them, and those tagged 2 moved as one body. A threshold shift is the vacuum step of a blank, which is the same stack with a layer of HfO₂, less this stack's. The learned potential is poor for open 4f shells, so it melted Y in place of Gd, and only the DFT relaxation tells the two apart. There Gd is trivalent, with its 4f electrons held in the core, so their levels are left out of the gap. Our DFT code has no PAW file of Eu, Gd or Yb with 4f in the core, so VASP calculated these cells. The undoped ones are our DFT code's.", "check_against_measurements": "This method missed its check: for six elements, differences between mean shifts were 0.32 V off, where 0.25 was allowed and predicting no change gives 0.44. That supports a large change's direction, and not its size. The other quantities are unchecked. Measured with Gd alone, in other stacks: about −0.35 V from a cap of unknown dose, though +0.11 V without the gate's silicon overlayer (Caraveo-Frescas et al., Applied Physics Letters, 2012). No measured shift was compared for Zr.", "limits": "There is no silicon channel, gate metal or fixed charge, and the layer was put at the interface by hand. The potentials have no explicit long-range electrostatics. PET-MAD's energies favour large dipoles more than r²SCAN's do, so it probably exaggerates differences between layers. The slab's free faces can set its gap. The melt's height is fixed by an assumed volume for each oxide, which the added thickness mostly repeats.", "note": "This is one small glass. Its step scatters from glass to glass by 0.6 to 1.2 V, depending on the layer, so only the mean of many is a prediction. A state's shares are of its weight inside VASP's PAW spheres, and another division would give other shares.", "zero_of_the_shifts": "The blank only adds HfO₂ to HfO₂, which should shift nothing, yet its vacuum step lies 0.26 ± 0.05 V from that of the stack with no layer, for an unknown cause. So the zero of these shifts is unsure by about that much, and those from the blank were mostly more negative than the measured ones. This layer's mean shift is negative from the blank and positive from the stack with no layer, so the calculation doesn't show which way it moves a threshold.", "threshold_shift_of_all_cells_V": {"mean": -0.202, "standard_error": 0.063, "cells": 128, "mean_from_the_stack_with_no_layer": 0.063}, "r2SCAN": {"vacuum_step_hafnia_less_silica_eV": -2.068, "slab_gap_eV": 3.745, "highest_filled_state_shares": {"Si": 0.0, "O": 0.97, "Hf": 0.01, "Zr": 0.01, "Gd": 0.02}, "lowest_empty_state_shares": {"Si": 0.0, "O": 0.14, "Hf": 0.76, "Zr": 0.09, "Gd": 0.01}, "threshold_shift_V": 0.452, "largest_force_left_eV_per_angstrom": 0.103, "dopants": {"Gd": {"effective_coordination_number": 5.78, "oxygen_bond_angstrom": 2.328, "share_of_its_oxygens_on_Si": 0.41, "share_of_its_oxygens_on_Hf": 0.41}, "Zr": {"effective_coordination_number": 4.74, "oxygen_bond_angstrom": 2.051, "share_of_its_oxygens_on_Si": 0.28, "share_of_its_oxygens_on_Hf": 0.56}}, "Si_O_Si_bridges": 42, "oxygens_on_one_Si": 12, "O_O_bonds": 0}, "structure_from_the_learned_potentials": {"cell_angstrom": [10.5, 10.5, 29.0], "elements": "Si O Si O O O O O O Si O O O O Si Si O Si O Si O O O O Si O Si Si O O Si O O Si Si Si O O O Si O Si O O O Si Si Si Si O O O O O O O O O O O Si Si O O Si O O Si O O O O Hf O O O O O O O O O O O Hf Hf Hf O Hf O O O O O Hf Hf O O Hf O Hf O O O Hf O O O O Hf Hf O O Hf O O O O Hf Hf O O Hf Hf O O Hf O O Hf O O O Hf Hf O O O Hf O Hf O Hf O O Zr O Gd Zr O O O O O O Gd O O Gd Gd O Zr O Zr O O", "tags": "1110101011001010111000011000011000001001101011011110011011100010000111001111212221121112122211122121222212112221222121112112111221111221122122221111111111111111111111", "positions_angstrom": [[6.734, 8.996, 10.705], [10.011, 1.453, 10.258], [4.098, 9.024, 11.787], [9.895, 1.526, 6.179], [5.969, 3.466, 12.609], [2.95, 8.216, 5.457], [2.193, 7.619, 14.475], [3.954, 6.67, 8.882], [7.926, 1.302, 11.886], [0.933, 7.081, 13.594], [7.539, 0.433, 5.41], [5.524, 9.154, 5.382], [1.234, 7.231, 11.99], [8.316, 4.594, 7.822], [9.773, 8.989, 15.326], [4.426, 3.384, 8.705], [2.016, 1.607, 10.716], [7.281, 4.35, 9.055], [3.0, 10.061, 12.391], [0.412, 2.685, 6.722], [1.203, 8.597, 7.368], [1.874, 0.763, 8.346], [1.94, 2.366, 6.306], [7.246, 5.625, 10.078], [7.993, 6.338, 11.337], [10.326, 4.081, 6.157], [7.068, 9.426, 5.852], [8.041, 10.284, 8.452], [0.317, 2.795, 8.351], [5.936, 8.147, 9.6], [2.64, 1.147, 12.185], [9.375, 7.399, 7.402], [2.1, 6.208, 6.951], [9.219, 7.242, 5.785], [4.06, 9.236, 6.112], [2.875, 1.327, 7.156], [10.216, 8.063, 14.054], [3.12, 4.274, 8.376], [8.546, 5.795, 5.46], [8.847, 2.372, 11.011], [8.262, 8.443, 15.666], [1.636, 7.568, 6.178], [6.03, 0.008, 14.372], [5.764, 4.244, 8.352], [7.817, 3.082, 9.925], [4.499, 3.341, 11.915], [8.265, 1.59, 6.288], [4.422, 8.176, 9.074], [0.494, 6.82, 10.596], [4.496, 3.258, 10.31], [7.603, 10.129, 9.961], [0.289, 7.352, 5.252], [3.415, 0.221, 6.113], [9.608, 6.114, 11.12], [3.567, 8.885, 10.242], [9.588, 9.929, 8.116], [9.377, 3.428, 12.072], [5.641, 9.779, 11.667], [9.768, 0.091, 15.012], [7.849, 1.303, 7.866], [10.303, 8.498, 8.166], [2.657, 5.803, 8.426], [1.481, 5.978, 9.59], [7.112, 9.356, 7.484], [8.732, 4.411, 6.279], [4.313, 8.902, 7.663], [8.168, 8.371, 5.251], [0.93, 1.653, 9.443], [3.587, 4.422, 12.672], [0.034, 8.11, 9.715], [4.19, 2.051, 7.802], [7.878, 3.098, 5.786], [4.27, 9.891, 18.483], [7.754, 3.346, 19.663], [5.976, 5.735, 17.992], [7.852, 0.778, 20.061], [0.77, 4.295, 23.748], [10.27, 3.024, 14.992], [4.272, 4.296, 23.748], [0.772, 9.544, 23.749], [9.524, 1.886, 21.739], [4.166, 0.698, 20.156], [7.89, 4.843, 15.785], [7.772, 9.543, 23.748], [9.15, 1.727, 15.894], [5.782, 1.508, 16.218], [5.89, 7.009, 19.544], [4.273, 9.544, 23.749], [2.653, 7.143, 19.518], [6.023, 9.861, 21.929], [6.02, 1.888, 21.739], [9.523, 9.861, 21.928], [9.174, 8.837, 18.872], [4.317, 8.393, 19.846], [9.494, 2.16, 19.541], [2.521, 8.394, 23.319], [4.269, 7.104, 23.686], [0.668, 0.698, 20.081], [9.523, 3.144, 23.321], [7.379, 2.176, 14.821], [4.272, 5.729, 22.218], [7.774, 4.295, 23.749], [7.774, 7.102, 23.689], [4.274, 1.854, 23.696], [9.688, 7.083, 19.631], [2.522, 4.613, 21.93], [4.794, 10.153, 16.521], [6.319, 8.656, 18.221], [9.523, 4.608, 21.926], [6.022, 3.144, 23.322], [9.523, 8.393, 23.32], [5.875, 0.812, 18.378], [0.772, 7.102, 23.693], [4.274, 0.482, 22.223], [2.516, 7.14, 21.735], [4.25, 5.893, 20.101], [0.773, 1.853, 23.695], [0.988, 8.35, 19.624], [7.766, 4.686, 17.654], [0.679, 9.813, 18.317], [2.524, 1.891, 21.741], [6.284, 3.108, 17.516], [7.742, 10.12, 18.42], [2.522, 3.146, 23.323], [1.888, 1.843, 13.382], [0.842, 3.192, 19.564], [2.486, 1.888, 19.659], [6.024, 4.612, 21.931], [6.023, 7.137, 21.737], [5.98, 2.36, 19.617], [7.785, 6.33, 20.039], [2.445, 0.457, 18.214], [7.532, 0.293, 16.575], [7.774, 0.479, 22.221], [0.772, 5.731, 22.219], [0.623, 5.526, 13.998], [5.116, 7.494, 15.334], [7.772, 1.852, 23.691], [0.774, 0.481, 22.222], [0.866, 5.856, 20.005], [7.774, 5.728, 22.22], [9.526, 7.137, 21.737], [6.022, 8.394, 23.319], [2.523, 9.865, 21.932], [4.433, 7.627, 12.496], [6.426, 1.472, 13.037], [9.448, 3.255, 17.691], [9.06, 4.551, 13.873], [6.352, 9.03, 15.67], [3.658, 5.355, 15.356], [4.23, 1.745, 12.286], [2.465, 5.938, 17.813], [4.089, 3.116, 19.227], [7.433, 5.838, 12.782], [2.964, 8.404, 17.749], [2.01, 3.589, 14.583], [9.566, 5.859, 18.023], [9.635, 0.76, 17.958], [5.134, 5.895, 13.531], [4.188, 4.22, 17.224], [4.285, 2.617, 15.673], [3.215, 7.205, 16.046], [1.928, 3.572, 16.895], [0.746, 4.577, 18.091], [0.308, 8.864, 16.598], [7.734, 7.955, 11.394]]}, "structure_after_r2SCAN": {"cell_angstrom": [10.5, 10.5, 29.0], "elements": "Si O Si O O O O O O Si O O O O Si Si O Si O Si O O O O Si O Si Si O O Si O O Si Si Si O O O Si O Si O O O Si Si Si Si O O O O O O O O O O O Si Si O O Si O O Si O O O O Hf O O O O O O O O O O O Hf Hf Hf O Hf O O O O O Hf Hf O O Hf O Hf O O O Hf O O O O Hf Hf O O Hf O O O O Hf Hf O O Hf Hf O O Hf O O Hf O O O Hf Hf O O O Hf O Hf O Hf O O Zr O Gd Zr O O O O O O Gd O O Gd Gd O Zr O Zr O O", "tags": "1110101011001010111000011000011000001001101011011110011011100010000111001111212221121112122211122121222212112221222121112112111221111221122122221111111111111111111111", "positions_angstrom": [[6.73, 8.989, 10.688], [9.973, 1.39, 10.184], [4.097, 8.985, 11.757], [9.895, 1.526, 6.179], [5.889, 3.446, 12.562], [2.95, 8.216, 5.457], [2.191, 7.649, 14.333], [3.954, 6.67, 8.882], [7.944, 1.301, 11.839], [0.958, 7.04, 13.477], [7.539, 0.433, 5.41], [5.524, 9.154, 5.382], [1.304, 7.154, 11.892], [8.316, 4.594, 7.822], [9.715, 8.925, 15.085], [4.426, 3.384, 8.705], [1.966, 1.556, 10.71], [7.276, 4.352, 9.037], [2.983, 9.981, 12.386], [0.412, 2.685, 6.722], [1.203, 8.597, 7.368], [1.874, 0.763, 8.346], [1.94, 2.366, 6.306], [7.242, 5.647, 10.03], [7.984, 6.346, 11.29], [10.326, 4.081, 6.157], [7.068, 9.426, 5.852], [8.041, 10.284, 8.452], [0.317, 2.795, 8.351], [5.94, 8.134, 9.588], [2.593, 1.052, 12.155], [9.375, 7.399, 7.402], [2.1, 6.208, 6.951], [9.219, 7.242, 5.785], [4.06, 9.236, 6.112], [2.875, 1.327, 7.156], [10.187, 7.994, 13.832], [3.12, 4.274, 8.376], [8.546, 5.795, 5.46], [8.858, 2.35, 10.947], [8.212, 8.359, 15.418], [1.636, 7.568, 6.178], [5.938, -0.017, 14.223], [5.764, 4.244, 8.352], [7.792, 3.083, 9.914], [4.416, 3.277, 11.879], [8.265, 1.59, 6.288], [4.428, 8.172, 9.06], [0.486, 6.787, 10.543], [4.477, 3.201, 10.289], [7.596, 10.124, 9.956], [0.289, 7.352, 5.252], [3.415, 0.221, 6.113], [9.6, 6.109, 11.108], [3.566, 8.892, 10.214], [9.588, 9.929, 8.116], [9.477, 3.402, 11.962], [5.628, 9.78, 11.634], [9.688, 0.02, 14.754], [7.849, 1.303, 7.866], [10.303, 8.498, 8.166], [2.657, 5.803, 8.426], [1.447, 5.939, 9.539], [7.112, 9.356, 7.484], [8.732, 4.411, 6.279], [4.313, 8.902, 7.663], [8.168, 8.371, 5.251], [0.909, 1.627, 9.418], [3.485, 4.344, 12.614], [0.023, 8.102, 9.712], [4.19, 2.051, 7.802], [7.878, 3.098, 5.786], [4.206, 9.782, 18.242], [7.741, 3.221, 19.47], [5.952, 5.632, 17.753], [7.799, 0.654, 19.797], [0.724, 4.156, 23.452], [10.247, 2.971, 14.907], [4.226, 4.157, 23.452], [0.725, 9.406, 23.453], [9.477, 1.747, 21.443], [4.078, 0.544, 19.885], [7.799, 4.768, 15.603], [7.726, 9.404, 23.452], [9.104, 1.626, 15.69], [5.731, 1.4, 16.026], [5.851, 6.899, 19.278], [4.227, 9.405, 23.452], [2.597, 7.043, 19.271], [5.976, 9.722, 21.633], [5.974, 1.749, 21.443], [9.477, 9.722, 21.632], [9.123, 8.728, 18.64], [4.277, 8.26, 19.571], [9.459, 2.027, 19.294], [2.475, 8.255, 23.023], [4.222, 6.965, 23.39], [0.633, 0.555, 19.807], [9.477, 3.005, 23.025], [7.337, 2.102, 14.683], [4.226, 5.59, 21.922], [7.728, 4.156, 23.453], [7.728, 6.963, 23.393], [4.227, 1.715, 23.399], [9.64, 6.974, 19.353], [2.476, 4.474, 21.634], [4.727, 10.045, 16.307], [6.287, 8.54, 17.977], [9.477, 4.469, 21.63], [5.976, 3.005, 23.026], [9.477, 8.254, 23.024], [5.831, 0.676, 18.148], [0.726, 6.963, 23.396], [4.228, 0.343, 21.927], [2.47, 7.001, 21.439], [4.206, 5.775, 19.811], [0.727, 1.714, 23.398], [0.915, 8.209, 19.37], [7.738, 4.586, 17.459], [0.658, 9.698, 18.078], [2.478, 1.752, 21.444], [6.286, 2.982, 17.335], [7.703, 9.994, 18.165], [2.476, 3.007, 23.027], [1.833, 1.706, 13.365], [0.774, 3.057, 19.373], [2.447, 1.798, 19.361], [5.977, 4.472, 21.634], [5.977, 6.998, 21.441], [5.99, 2.223, 19.371], [7.743, 6.194, 19.754], [2.397, 0.369, 17.946], [7.476, 0.182, 16.349], [7.727, 0.34, 21.925], [0.726, 5.592, 21.923], [0.666, 5.504, 13.952], [5.086, 7.394, 15.213], [7.726, 1.713, 23.395], [0.728, 0.342, 21.926], [0.806, 5.724, 19.743], [7.728, 5.589, 21.923], [9.479, 6.998, 21.441], [5.976, 8.255, 23.022], [2.477, 9.726, 21.635], [4.476, 7.581, 12.421], [6.39, 1.438, 12.91], [9.39, 3.154, 17.501], [9.093, 4.553, 13.75], [6.303, 8.948, 15.446], [3.613, 5.279, 15.213], [4.169, 1.684, 12.243], [2.398, 5.858, 17.589], [4.092, 2.968, 19.056], [7.42, 5.792, 12.705], [2.828, 8.347, 17.56], [2.018, 3.504, 14.492], [9.531, 5.759, 17.758], [9.597, 0.646, 17.7], [5.158, 5.787, 13.446], [4.2, 4.151, 17.086], [4.268, 2.543, 15.493], [3.173, 7.129, 15.885], [1.968, 3.368, 16.87], [0.695, 4.452, 17.899], [0.228, 8.797, 16.367], [7.727, 7.96, 11.397]]}, "run_times": ["melt and quench of 2 cells with the learned potential PET-MAD, 64 runs (166 atoms): 2,068 to 4,930 s each on 4 vCPUs (AMD EPYC, Intel Xeon).", "r²SCAN relaxation in VASP, 128 runs (166 atoms): 1,004 to 11,550 s each on 16 vCPUs (AMD EPYC, Intel Xeon).", "HSE06 single point in VASP, 4 runs (166 atoms): 1,607 to 2,056 s each on 16 vCPUs (AMD EPYC, Intel Xeon)."]}